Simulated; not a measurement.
{"subject": "Si with Tl on 0.781% of the Si sites (3.9×10²⁰ cm⁻³)", "series": ["Dopants on 0.781% of the Si sites of Si (3.9×10²⁰ cm⁻³)", "Tl in Si"], "host": {"name": "Si", "space_group": "Fd-3m", "conventional_vectors_ang": {"a": [5.444, 0.0, 0.0], "b": [0.0, 5.444, 0.0], "c": [0.0, 0.0, 5.444]}, "about": "Its lattice was relaxed beforehand in our DFT code, with r²SCAN.", "conduction_edge_at": "0.83 of the way from Γ to X", "valence_edge_at": "Γ"}, "cell": {"about": "One neutral dopant in a periodic cell with the undoped lattice, so the dopants form an ordered array, all of them substitutional, with no pairs, clusters or compensating defects. It doesn't show whether so much can be dissolved, or how much of it would be active in a real sample. In particular, one neutral dopant can't form a negative DX centre by taking another's electron.", "formula": "Si127Tl", "nearest_dopants_apart_ang": 15.4, "vectors_ang": [[0.0, 10.889, 10.889], [10.889, 0.0, 10.889], [10.889, 10.889, 0.0]]}, "structure": {"method": "r²SCAN in VASP 6.6.1 (our patched build), on a k-mesh of 3×3×3, through Γ, with our own optimiser. PBEsol first relaxed 6 starts with no symmetry in a cell of 64 atoms: the dopant on its site, with its neighbours moved out or in, with a bond broken in either of two ways, and shaken. r²SCAN then relaxed the lowest few there, each with the symmetry that it nearly had, and the best once more with no symmetry and a bond stretched. The lowest, and up to three others that might be lower at this concentration, were then relaxed in this cell. A form with less symmetry is taken only if it's lower by about 0.03 eV. In r²SCAN, a dopant whose valence differs from the replaced atom's began with a moment, and unless one is given lost it, or was lower without it. A hybrid's own relaxation, which wasn't run, might trap a carrier that this leaves free.", "site": "Si site, beside 4 Si", "point_group": "-43m", "keeps_the_site's_symmetry": true, "dopant's_move_ang": 0.0, "bonds_ang": ["Si 2.534", "Si 2.534", "Si 2.534", "Si 2.534"], "the_replaced_atom's_bonds_ang": ["Si 2.357", "Si 2.357", "Si 2.357", "Si 2.357"], "atoms_near_the_dopant_ang": ["Tl 0.000 0.000 0.000", "Si -1.463 1.463 1.463", "Si 1.463 -1.463 1.463", "Si -1.463 -1.463 -1.463", "Si 1.463 1.463 -1.463", "Si 2.746 2.746 -0.007", "Si -2.746 -2.746 -0.007", "Si 2.746 -0.007 2.746", "Si 0.007 -2.746 2.746", "Si -2.746 -0.007 -2.746", "Si 0.007 2.746 -2.746", "Si -0.007 2.746 2.746", "Si -2.746 0.007 2.746", "Si -2.746 2.746 0.007", "Si -0.007 -2.746 -2.746", "Si 2.746 0.007 -2.746", "Si 2.746 -2.746 0.007"]}, "lattice_strain": {"method": "r²SCAN in VASP 6.6.1 (our patched build): the doped cell's stress, less the undoped cell's and corrected for the plane waves' cutoff and the forces left on its atoms, over the host's stiffness. This is the strain that would free the cell, to first order, averaged over the dopant's orientations. It includes the free carriers' own effect. The bands below are at the undoped lattice, and the gap's further change is the undoped host's under this strain, in r²SCAN.", "known_error": "Against measured lattices, for 17 dopants in Si, Ge, diamond, GaAs, GaSb and two oxides, the median error in the strain over the dopants' density was 0.25 Å³, or 9%, with every sign right, which passed our check. In those oxides, Nb's in SrTiO₃ was 1% too large, and Sn's in In₂O₃ 37% too small. It has no layered host.", "mean_linear_strain_percent": 0.162, "linear_strain_over_the_dopants'_density_ang3": 4.18, "gap's_further_change_eV": 0.008}, "bands": {"method": "Each method is a self-consistent run in VASP 6.6.1 (our patched build) on the structure above, with a Gaussian smearing of 0.08 eV and no spin–orbit coupling. Our own script unfolds its orbitals by projecting them on the host's Bloch states. A doped cell's band edge is where most of the weight of the host's edge state has gone, so the dopant's own states may lie in the gap beyond it. Where the dopant splits degenerate states, an edge or valley is the mean of those that fold onto one k-point of the cell. Changes are from the same cell with no dopant, and an edge's own shift is against the mean potential at the cores of the host's atoms beyond the dopant's neighbours. A share on an atom is that of the weight within all the atoms' spheres. Carriers count as free where over half of their orbital (or 35%, if that gives a whole number of them) lies on the host's few states nearest the edge, or nearly all on its nearest dozen, and the edge itself holds some. Two filled orbitals that share one such state evenly count as one. The plane waves reach 330 eV, with the PAW files Si_GW and Tl_d_GW. The undoped host's Fermi surface for that many carriers comes from fine k-meshes of its primitive cell, in the same method, at 0 K, and gives the rigid bands' values. The unfolded band's shift and slope at 4 pairs of k-points then give the values with the dopant, and those with the same carriers in a uniform background in its place. Those points lie away from the array's Bragg planes, on HSE06's surface for the nearest of 0.5, 1, 2 or 3 carriers in the cell. An ordered array also slows an orbital just by mixing in the host's states that it folds nearby, as a random alloy wouldn't. So the slope is divided by that which the same mixture of up to 14 of the nearest would have in the rigid bands. The Fermi level and the edges keep the array's repulsion between those states, except among nearly level ones, whose mean is taken. The optical mass is ne²/ε₀ωp², with ωp unscreened, so a measured plasma edge lies lower by about √ε∞. It has no enhancement by phonons. None of these functionals has the carriers' dynamical screening, which narrows a real doped crystal's gap, and only the hybrid has part of their exchange. Levels are from the doped cell's valence edge, and their ranges are over the k-points that were run. The dopant's own are the states with over a quarter of their weight on it, within the energies that were looked at. For these levels, an edge that isn't well defined is taken as the undoped cell's, aligned by the potential at the cores, or, in a cell with no free carriers or partly filled band, as its lowest empty level, if that is higher.", "known_error": "The masses missed our check against measured plasma energies: for 10 pairs of host and dopant, HSE06's median error was 32%, and the meta-GGAs' 19 to 34%. In HSE06, Mo in In₂O₃ got no mass, and counts as a miss. P in Ge was within 1%, Sn in In₂O₃ about 10% too light, C in GaAs 45% too heavy, and Nb in SrTiO₃ 65% too light. Two labs' masses for Al in ZnO themselves differ by a factor of 1.8. The rise of the absorption edge, or of the Fermi level over the valence edge, missed our check: for 10 donors in oxides and GaN, HSE06's was always above the measured one, by a median of 0.24 eV, or 82%, and the meta-GGAs' by 0.23 to 0.29 eV. It had the right order in 39 of the 41 pairs of one lab's samples that differ by over 0.05 eV. The gap's narrowing by carriers missed our check: for Si in β-Ga₂O₃ and Zn in GaAs, HSE06 gave only about 12% of that inferred from measurements, and the meta-GGAs about 5%. Which of a dopant's carriers are bound, and its own levels, weren't checked against measurements, and one dopant in a cell can't be a mixture of charge states. Mo on 6.25% of In₂O₃'s In sites has no free electrons here in HSE06, though measured Mo-doped films have 2 to 5×10²⁰ cm⁻³. In our tests on F in ZnO and Al in Si, a cutoff of 620 eV with finer grids moved the meta-GGAs' change of gap, Fermi level and mass by at most 1%. For Al in 54 atoms of Si, a finer k-mesh moved HSE06's by 3%, 1% and under 1%. The array's shape matters. For 147 dopants in two shapes of cell, scaled to one concentration, r²SCAN's change of gap differed by a median of 0.012 eV (28% of it), and for one in ten by over 0.04 eV, or more than its own size. Between two shapes of cell, for 120 donors and acceptors in r²SCAN, the dopant's effect on the Fermi level differed by a median of 0.006 eV (2% of its depth), and for one in ten by over 0.04 eV (9%). Its effect on the mass differed by under 4% of the mass for nine in ten.", "r²SCAN, a meta-GGA": {"k_mesh": "5×5×5, through Γ", "spin": "It was started with a moment, and lost it.", "outcome": "Each dopant gives 1 free hole to the host's valence band, or 3.9×10²⁰ cm⁻³.", "undoped_gap_eV": 0.779, "gap_change_eV": -0.157, "conduction_edge": {"shift_eV": 0.024, "weight_kept_percent": 98, "on_the_dopant_percent": 0.7}, "valence_edge": {"shift_eV": 0.18, "weight_kept_percent": 71, "on_the_dopant_percent": 9.6, "split_between": [{"shift_eV": -0.323, "weight_percent": 27}, {"shift_eV": 0.18, "weight_percent": 71}]}, "free_holes": {"with_the_dopant": {"fermi_level_below_the_conduction_edge_eV": 0.78, "optical_mass_in_electron_masses": 0.384, "unscreened_plasma_energy_eV": 1.18}, "undoped_in_a_uniform_background": {"gap_change_eV": 0.008, "fermi_level_below_the_valence_edge_eV": 0.164, "optical_mass_in_electron_masses": 0.336, "unscreened_plasma_energy_eV": 1.26}, "undoped_with_rigid_bands": {"fermi_level_below_the_valence_edge_eV": 0.164, "optical_mass_in_electron_masses": 0.336, "unscreened_plasma_energy_eV": 1.26, "states_at_the_fermi_level_per_eV_cm3": 3.6e+21}, "rigid_bands'_change_with_spin_orbit_coupling": {"fermi_level's_depth_eV": 0.015, "optical_mass_percent": 3}}, "band_at_the_fermi_surface": {"slope_over_the_undoped_band's": 0.87, "at_each_pair_of_k_points": [0.9, 0.87, 0.87, 0.87], "with_only_the_seven_nearest_put_down_to_the_array": 0.89, "with_the_array's_own_slowing": 0.74, "weight_kept_percent": 64, "on_the_dopant_percent": 10.0, "mostly_in_its_shell": "p", "on_the_replaced_atom_when_undoped_percent": 0.8}, "notes": ["The dopant's effect on the Fermi level's depth is uncertain. Against the uniform background it's -0.01 eV by the sampled k-points, but -0.04 eV by the two cells' own k-meshes, of a depth of 0.16 eV.", "The mass with the dopant is rough, and may change much with the cell, since the band keeps only 64% of its weight at the sampled k-points."]}, "TASK, a meta-GGA made for band gaps": {"k_mesh": "5×5×5, through Γ", "spin": "It was started with a moment, and lost it.", "outcome": "Each dopant gives 1 free hole to the host's valence band, or 3.9×10²⁰ cm⁻³.", "undoped_gap_eV": 1.024, "gap_change_eV": -0.162, "conduction_edge": {"shift_eV": 0.025, "weight_kept_percent": 98, "on_the_dopant_percent": 0.8}, "valence_edge": {"shift_eV": 0.187, "weight_kept_percent": 74, "on_the_dopant_percent": 9.3, "split_between": [{"shift_eV": -0.383, "weight_percent": 24}, {"shift_eV": 0.187, "weight_percent": 74}]}, "free_holes": {"with_the_dopant": {"fermi_level_below_the_conduction_edge_eV": 1.036, "optical_mass_in_electron_masses": 0.35, "unscreened_plasma_energy_eV": 1.23}, "undoped_in_a_uniform_background": {"gap_change_eV": 0.009, "fermi_level_below_the_valence_edge_eV": 0.187, "optical_mass_in_electron_masses": 0.307, "unscreened_plasma_energy_eV": 1.32}, "undoped_with_rigid_bands": {"fermi_level_below_the_valence_edge_eV": 0.187, "optical_mass_in_electron_masses": 0.306, "unscreened_plasma_energy_eV": 1.32, "states_at_the_fermi_level_per_eV_cm3": 3.2e+21}}, "band_at_the_fermi_surface": {"slope_over_the_undoped_band's": 0.87, "at_each_pair_of_k_points": [0.89, 0.87, 0.87, 0.87], "with_only_the_seven_nearest_put_down_to_the_array": 0.88, "with_the_array's_own_slowing": 0.76, "weight_kept_percent": 66, "on_the_dopant_percent": 10.0, "mostly_in_its_shell": "p", "on_the_replaced_atom_when_undoped_percent": 0.8}, "notes": ["The dopant's effect on the Fermi level's depth is uncertain, as another method's note shows.", "The mass with the dopant is rough, and may change much with the cell, since the band keeps only 66% of its weight at the sampled k-points."]}, "LAK, a meta-GGA made for gaps and bonding": {"k_mesh": "5×5×5, through Γ", "spin": "It was started with a moment, and lost it.", "outcome": "The dopant mixes so strongly with the host's valence band that its holes are neither clearly free nor clearly bound, so they are given no number, Fermi level or mass.", "undoped_gap_eV": 1.136, "conduction_edge": {"shift_eV": 0.023, "weight_kept_percent": 98, "on_the_dopant_percent": 0.7}, "valence_edge": {"note": "It isn't well defined, since the dopant spreads its weight over levels that lie well apart.", "split_between": [{"shift_eV": -0.289, "weight_percent": 33}, {"shift_eV": 0.216, "weight_percent": 65}]}, "valence_band_at_the_level_that_one_hole_for_each_dopant_would_reach": {"slope_over_the_undoped_band's": 0.82, "at_each_pair_of_k_points": [0.84, 0.81, 0.82, 0.82], "with_only_the_seven_nearest_put_down_to_the_array": 0.84, "with_the_array's_own_slowing": 0.67, "weight_kept_percent": 55, "on_the_dopant_percent": 13.0, "mostly_in_its_shell": "p", "on_the_replaced_atom_when_undoped_percent": 0.8}, "impurity_bands_in_the_gap": [{"mean_eV": 0.07, "range_eV": [0.01, 0.21], "filled_percent": 66, "on_the_dopant_percent": 14, "on_its_neighbours_percent": 20, "can_hold_electrons": 2}], "energies_looked_at_eV": [-1.1, 3.0]}, "no_result": {"HSE06": "One of its runs crashed, or ran out of time or memory."}}, "run_times": ["PBEsol relaxation of a doped cell in VASP, 6 runs (64 atoms): 224 to 377 s each on 8 vCPUs (AMD EPYC).", "r²SCAN relaxation of a doped cell in VASP (64 atoms): 397 s on 16 vCPUs (AMD EPYC).", "r²SCAN relaxation of a doped cell in VASP, 3 runs (64 to 128 atoms): 675 to 895 s each on 32 vCPUs (AMD EPYC).", "r²SCAN bands of the doped cell in VASP, 2 runs (128 atoms): 1,793 to 3,518 s each on 32 vCPUs (AMD EPYC).", "r²SCAN stress of the doped cell in VASP (128 atoms): 5,707 s on 32 vCPUs (AMD EPYC).", "r²SCAN stress of the undoped cell in VASP (128 atoms): 2,045 s on 32 vCPUs (AMD EPYC).", "r²SCAN bands of the undoped cell in VASP (128 atoms): 1,024 s on 32 vCPUs (AMD EPYC).", "r²SCAN bands of the undoped cell with carriers in a uniform background in VASP (128 atoms): 1,368 s on 32 vCPUs (AMD EPYC).", "TASK bands of the doped cell in VASP (128 atoms): 2,870 s on 32 vCPUs (AMD EPYC).", "TASK bands of the undoped cell in VASP (128 atoms): 1,072 s on 32 vCPUs (Intel Xeon).", "TASK bands of the undoped cell with carriers in a uniform background in VASP (128 atoms): 1,362 s on 32 vCPUs (Intel Xeon).", "LAK bands of the doped cell in VASP (128 atoms): 2,694 s on 32 vCPUs (AMD EPYC).", "LAK bands of the undoped cell in VASP (128 atoms): 982 s on 32 vCPUs (AMD EPYC).", "LAK bands of the undoped cell with carriers in a uniform background in VASP (128 atoms): 1,482 s on 32 vCPUs (AMD EPYC)."]}